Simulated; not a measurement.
{"formula": "CrBr3", "space_group": "R-3", "property": "relaxed structure and ground state", "method": {"name": "vdW-DF3-opt2", "program": "VASP 6.6.1", "in_general": "The crystal is relaxed with density functional theory in VASP, a plane-wave PAW code, using vdW-DF3-opt2, a nonlocal van der Waals functional, with spin. DFT starts from a learned potential's guess (PET-MAD or PET-OMat) where that lies near the starting structure, and from the starting structure too where the guess goes far. A few collinear magnetic orders are tried wherever a moment survives, and the relaxation keeps the starting symmetry unless such an order lowers it. All this is at 0 K, for perfectly ordered crystals, without zero-point energy, spin–orbit coupling or a Hubbard U. VASP gives the energies, forces and stresses, and our own optimiser moves the atoms and the cell, with the stress corrected for the finite cutoff.", "caveats": ["This functional's exchange is a GGA's, which makes a magnetic insulator's gap far too narrow, or closes it. In our test rev-vdW-DF2 gave NiCl₂ 1.0 eV, where HSE06 gave 4.2.", "It is sometimes given in P3, a subgroup of this structure's R-3."]}, "notes": ["This functional's exchange is a GGA's, which makes a magnetic insulator's gap far too narrow, or closes it. In our test rev-vdW-DF2 gave NiCl₂ 1.0 eV, where HSE06 gave 4.2."], "caution": "Some of these results are doubtful; see the notes after them.", "structure": {"cell": {"a": 6.308, "c": 18.094}, "sites": [["Cr", "6c", 0, 0, 0.1663], ["Br", "18f", -0.0174, 0.317, 0.0876]], "relaxed_in": "vdW-DF3-opt2", "starting_structure": "a measured one from the Crystallography Open Database", "before_relaxation": {"space_group": "R-3", "cell": {"a": 6.26, "c": 18.2}, "sites": [["Cr", "6c", 0, 0, 0.1667], ["Br", "18f", 0, 0.3333, 0.0887]]}}, "values": {"volume_Å3_per_atom": 25.98, "density_g_per_cm3": 4.66, "formation_energy_eV_per_atom": -0.788, "band_gap_eV": 1.33, "least_direct_gap_eV": 1.4, "magnetic_order": "ferromagnetic", "net_spin_moment_μB_per_formula_unit": 3.0, "largest_atomic_spin_moment_μB": 2.78}, "measured": ["Measured at an unlisted temperature: a = 6.260 Å and c = 18.200 Å (Kongelige Norske Videnskapers Selskab, Forhandlinger 5, 42, 1932; COD 1010151). Cells that old were often given in kX units, and so may be 0.2% too short. The relaxed volume is 0.9% larger. In the measured cell, the relaxed fractional coordinates put every atom within 0.11 Å of its measured place."], "notes_on_the_results": {"notes": ["Relaxed CrBr₃: space group R-3, 8 atoms in the primitive cell, 25.98 Å³ per atom, 4.66 g/cm³", "Neighbours: Cr has 6 Br at 2.50 Å [CrBr₆ octahedron]. Br has 2 Cr at 2.50 Å (93° apart). The shortest Cr–Cr distance is 3.64 Å.", "The strongest bonds, judged by their lengths, form layers, and the shortest contact between those is Br–Br at 3.78 Å.", "DFT ends in this structure both from the starting structure and from a learned potential's guess.", "Formation energy: −0.788 eV per atom, from antiferromagnetic bcc Cr (space group Im-3m) and solid Br₂ (space group Cmce).", "Magnetism: undecided, since the lowest states are too close to rank with confidence. One has opposed spins and no net moment, and the results here are for another, which is ferromagnetic, with a net moment of 3.00 μB per formula unit (μ₀M = 0.336 T). The moments within atomic spheres, whose radii are about 0.4 of each atom's shortest bond and so grow with it, are Cr 2.78, Br −0.03 μB.", "This is the lowest state found from ten collinear starts. On the structure relaxed from parallel spins, rougher runs with fewer k-points give the states these energies in meV per Cr, by the share of Cr–Cr pairs that are opposed: parallel, 0; none at 3.64 Å and half at 6.02 Å, +1.1; none at 3.64 Å and all at 6.02 Å, +2.5; 1/3 at 3.64 Å and none at 6.02 Å, +6.9; all at 3.64 Å and all at 6.02 Å, +15.4. With each relaxed and with the full k-points, the best other state of short period lies 2.4 meV per Cr higher. An order that turns over less often, as with two layers up and two down, or unevenly, as with one spin in four, lies closer to parallel spins, at +1.1 meV per Cr with the full k-points, but isn't counted as the best other state. The gap depends on the order: in vdW-DF3-opt2 and on the same k-points, the other state, with opposed spins and no net moment, has a gap that is 0.09 eV wider. In the rougher runs, an opposed order at +6.9 meV per Cr has a gap in vdW-DF3-opt2 that is 0.21 eV wider than parallel spins'. The list leaves out further states, from +7.1 up.", "Band gap (vdW-DF3-opt2): 1.33 eV, indirect, from the zone-boundary point k = (0.5, 0, 0.5) to a point near k = (0.11, 0.34, 1.13). Both edges belong to the majority spin. The least direct gap within one spin is 1.40 eV, at a point near k = (0.33, 0.13, 0.93). Here k is in the reciprocal axes of the conventional cell."]}, "run_times": {"this_calculation": ["VASP, vdW-DF3-opt2 single point, 7 runs (8 atoms, light settings): from 21 s (25 k-points) to 69 s (4×4×4 k-mesh, spin-polarised) on 16 vCPUs, summing to 4.3 min.", "VASP, vdW-DF3-opt2 single point, 7 runs (16 k-points, spin-polarised, light settings): from 43 s (16 atoms) to 2.9 min (32 atoms) on 32 vCPUs, summing to 11 min.", "The learned potential PET-OMat, finite-difference Hessian to precondition DFT's relaxation, 6 runs: from 8 s (8 atoms) to 10 s (32 atoms) on 4 vCPUs, summing to 55 s.", "VASP, vdW-DF3-opt2 relaxation, 4 runs (8 atoms, spin-polarised): from 99 s (25 k-points, 3 steps) to 6.8 min (25 k-points, 8 steps) on 16 vCPUs, summing to 16 min.", "VASP, vdW-DF3-opt2 relaxation, 2 runs (spin-polarised, 3 steps): 6.0 min (16 atoms, 50 k-points) and 18 min (32 atoms, 25 k-points) on 32 vCPUs (AMD EPYC).", "VASP, vdW-DF3-opt2 single point with band energies, 2 runs (8 atoms, 100 k-points, spin-polarised): 4.2 min (bands at 64 k-points) and 5.5 min (bands at 150 k-points) on 16 vCPUs.", "Together these used 26 vCPU-hours."]}}